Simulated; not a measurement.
{"formula": "Au3TiTe4", "space_group": "P-43m", "property": "plasma frequency and Fermi velocity", "method": {"name": "r²SCAN+rVV10", "program": "The DFT code and BoltzTraP2 26.3.1", "known_error": "In our tests on 28 metals, its plasma frequencies missed the measured ones by 13% in the median and were mostly too high, most of all in the magnets Fe and FeSn, at 1.7 and 2.6 times the measured."}, "notes": ["BoltzTraP2 interpolated the bands from 56 irreducible k-points. The sums over the Fermi surface are at 300 K, without spin–orbit coupling. The plasma frequency is Drude's, unscreened. All electrons are taken to have one mean free path λ, which isn't calculated. Correlations that make electrons heavier are left out."], "structure": {"cell": {"a": 6.136}, "sites": [["Au", "3c", 0, 0.5, 0.5], ["Ti", "1b", 0.5, 0.5, 0.5], ["Te", "4e", 0.241, 0.241, 0.241]], "relaxed_in": "r²SCAN+rVV10", "starting_structure": "a calculated one from the Alexandria database"}, "values": {"plasma_frequency_eV": 2.58, "rms_fermi_velocity_1e5_m_per_s": 3.55, "resistivity_times_mean_free_path_1e-16_ohm_m2": 26.9}, "ground_state": {"method": "r²SCAN+rVV10", "program": "dft", "energy_above_hull_meV_per_atom": 60, "magnetic_order": "none"}, "notes_on_the_results": {"notes": ["On their own k-mesh, these sums have 0.58 states per eV and atom at the Fermi level."]}, "run_times": {"this_property": ["r²SCAN+rVV10 single point with band energies, 2 runs (8 atoms, 256 k-points): 13 s (bands at 28 k-points) and 19 s (bands at 56 k-points) on 4 vCPUs (AMD EPYC).", "r²SCAN+rVV10 single point with band energies (8 atoms, 256 k-points, bands at 320 k-points): 33 s on 16 vCPUs (AMD EPYC).", "BoltzTraP2, band interpolation and Boltzmann transport, 2 runs (8 atoms, 3 bands): 2 s (28 irreducible k-points) and 2 s (56 irreducible k-points) on 4 vCPUs (AMD EPYC).", "Together these used 11 vCPU-minutes."]}}